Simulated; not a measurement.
{"formula": "Ir3Si2", "space_group": "P-3m1", "property": "surface energy and work function", "of": {"face": "(0 1 -1 1)", "termination": "Si, with 3 Ir at 1.32 Å beneath it as cut"}, "method": {"name": "r²SCAN on a slab", "program": "dft", "known_error": "In our r²SCAN tests, work functions were 0.2 eV too low on average and up to 0.7 (37 faces of 16 crystals), and five elements' mean surface energies within 21% of measurement; compounds' are untested."}, "notes": ["The surface stress is rough: in our test on one face of a metal, it went from 0.8 to 1.9 N/m with the mesh and the thickness.", "The cut breaks 32.5 Ir–Si (2.38 to 2.74 Å) and 12.2 Ir–Ir (2.85 to 2.91 Å) bonds per nm², for the two new faces together.", "The slab is bare and stoichiometric. A learned potential (PET-OMat) chose its cut and starting positions, from which r²SCAN relaxed it. A reconstruction may have been missed, and no other thickness was tried.", "The values leave out spin–orbit coupling."], "structure": {"cell": {"a": 3.976, "c": 5.152}, "sites": [["Ir", "1a", 0, 0, 0], ["Ir", "2d", "1/3", "2/3", 0.3272], ["Si", "2d", "1/3", "2/3", 0.7952]], "relaxed_in": "r²SCAN", "starting_structure": "a calculated one from the Open Quantum Materials Database", "slab": {"atoms": 25, "thickness_A": 14.3, "surface_cell": {"a": 3.98, "b": 6.51, "gamma": 107.8}}}, "values": {"surface_energy_J_per_m2": 2.15, "work_function_eV": 4.86, "tensile_surface_stress_averaged_over_directions_N_per_m": 1.0, "outer_atoms_move_out_from_slab_middle_A": {"Si": -0.2}}, "ground_state": {"method": "r²SCAN", "program": "dft", "energy_above_hull_meV_per_atom": 0, "magnetic_order": "none"}, "run_times": {"this_property": ["The learned potential PET-OMat, first guess at the structure, which DFT may not use (5 atoms): 11 s on 4 vCPUs (AMD EPYC).", "The learned potential PET-OMat, screening and relaxations of candidate slabs, 3 runs (at most 112 atoms): from 37 s (1 face) to 2.9 min (13 faces) on 16 vCPUs (AMD EPYC), summing to 4.4 min.", "r²SCAN relaxation in a fixed cell (25 atoms, 60 k-points, cell with vacuum, 6 steps): 2.1 min on 4 vCPUs (Intel Xeon 6975P-C).", "r²SCAN relaxation in a fixed cell (30 atoms, 60 k-points, cell with vacuum, 5 steps): 4 s on one H100 GPU.", "r²SCAN single point, 4 runs: from 57 s (10 atoms, 1,456 k-points) to 3.7 min (25 atoms, 126 k-points, cell with vacuum) on 4 vCPUs, summing to 9.9 min.", "r²SCAN relaxation in a fixed cell, 3 runs (cell with vacuum): from 8 s (15 atoms, 100 k-points, 5 steps) to 59 s (50 atoms, 35 k-points, 5 steps) on 16 vCPUs (AMD EPYC), summing to 1.7 min.", "r²SCAN single point, 3 runs: from 16 s (5 atoms, 2,548 k-points) to 55 s (5 atoms, 2,926 k-points) on 4 vCPUs (AMD EPYC), summing to 90 s.", "r²SCAN single point, 3 runs: from 27 s (10 atoms, 1,463 k-points) to 92 s (50 atoms, 77 k-points, cell with vacuum) on 16 vCPUs (AMD EPYC), summing to 2.7 min.", "Together these used 3.2 vCPU-hours and 4 s of an H100.", "These runs were for 5 cuts of its faces together."]}}